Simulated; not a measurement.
{"material": "amorphous SiO₂/largely crystalline HfO₂ with an oxide layer of 75% Tb and 25% P", "family": "dipole layers between amorphous silica and largely crystalline hafnia", "design": {"dopant": "Tb", "codopant": "P", "share": 25}, "added_cations_1e14_per_cm2": {"P": 1.81, "Tb": 5.44}, "method": "Learned potentials made this structure. NEP89 quenched the two films, and PET-MAD relaxed them, and then, with every mass set to 25 u, melted the middle of the stack at 5000 K, held it at 3200 K for 4.5 ps, cooled it to 1400 K in 9 ps and then to 100 K, and relaxed it. r²SCAN in our DFT code at 500 eV (PAW, Γ point, dipole correction) then relaxed it for up to 12 steps, towards 0.12 eV/Å. Atoms tagged 0 stayed where the potentials put them, and those tagged 2 moved as one body. The undoped stacks' and crystalline oxides' values were calculated beforehand in our DFT code, with the same PAW files. A threshold shift is the vacuum step of a blank, which is the same stack with a layer of HfO₂, less this stack's. The learned potential is poor for open 4f shells, so it melted Y in place of Tb, and only the DFT relaxation tells the two apart. There Tb is trivalent, with its 4f electrons held in the core, so their levels are left out of the gap. In trials with P alone, no chain of bonds joined the silica to the hafnia in 3 of 16 cells. The shift of such a cell is that of two separate faces with the oxide between them, and not of a bonded gate stack.", "check_against_measurements": "This method missed its check: for six elements, differences between mean shifts were 0.32 V off, where 0.25 was allowed and predicting no change gives 0.44. That supports a large change's direction, and not its size. The other quantities are unchecked. No measured shift was compared for P. No measured shift was compared for Tb.", "limits": "There is no silicon channel, gate metal or fixed charge, and the layer was put at the interface by hand. The potentials have no explicit long-range electrostatics. PET-MAD's energies favour large dipoles more than r²SCAN's do, so it probably exaggerates differences between layers. The slab's free faces can set its gap. The melt's height is fixed by an assumed volume for each oxide, which the added thickness mostly repeats.", "note": "This is one small glass. Its step scatters from glass to glass by 0.6 to 1.2 V, depending on the layer, so only the mean of many is a prediction. A state's shares are as our DFT code divides it among the atoms, and another division would give other shares.", "caution": "Some of these results are doubtful; see the notes after them.", "zero_of_the_shifts": "The blank only adds HfO₂ to HfO₂, which should shift nothing, yet its vacuum step lies 0.26 ± 0.05 V from that of the stack with no layer, for an unknown cause. So the zero of these shifts is unsure by about that much, and those from the blank were mostly more negative than the measured ones.", "threshold_shift_of_all_cells_V": {"mean": -0.314, "standard_error": 0.079, "cells": 126, "mean_from_the_stack_with_no_layer": -0.048}, "r2SCAN": {"vacuum_step_hafnia_less_silica_eV": -1.106, "slab_gap_eV": 4.564, "highest_filled_state_shares": {"O": 0.95, "Si": 0.0, "Hf": 0.04, "Tb": 0.0, "P": 0.0}, "lowest_empty_state_shares": {"O": 0.4, "Si": 0.0, "Hf": 0.6, "Tb": 0.0, "P": 0.0}, "threshold_shift_V": -0.289, "largest_force_left_eV_per_angstrom": 0.102, "dopants": {"P": {"effective_coordination_number": 3.82, "oxygen_bond_angstrom": 1.538, "share_of_its_oxygens_on_Si": 0.0, "share_of_its_oxygens_on_Hf": 0.29}, "Tb": {"effective_coordination_number": 5.23, "oxygen_bond_angstrom": 2.275, "share_of_its_oxygens_on_Si": 0.41, "share_of_its_oxygens_on_Hf": 0.52}}, "Si_O_Si_bridges": 43, "oxygens_on_one_Si": 10, "O_O_bonds": 0}, "structure_from_the_learned_potentials": {"cell_angstrom": [10.5, 10.5, 29.0], "elements": "O O Si O Si O O O O O Si Si O O O O O O O Si O O Si O O O O O Si O O O O Si O Si O Si O O Si O O O Si O O O Si O Si Si Si Si Si O O O O O O O O O Si Si Si Si O Si O Si O O O Hf O O O O O O O Hf Hf O O O O O Hf Hf O O O O O O Hf Hf O O Hf O Hf O O Hf Hf O Hf Hf O O Hf O Hf O O Hf O O O O O O Hf O Hf O O Hf O O O Hf O Hf Hf O O Hf Hf O Tb O O O P O Tb O O O O Tb O O Tb O O O O P Tb Tb", "tags": "1110110010000111110001001100101010111010100110110100000000110000011111112122121211122221112122111121111112211221122212222121222211221112112221121111111111111111111111", "positions_angstrom": [[2.727, 3.788, 11.71], [10.211, 4.668, 9.295], [1.412, 0.719, 9.147], [2.556, 7.418, 8.491], [8.947, 3.041, 16.404], [8.382, 1.059, 13.329], [2.048, 0.667, 7.664], [3.734, 3.728, 5.73], [1.369, 9.645, 9.605], [0.396, 8.59, 7.446], [4.088, 7.032, 8.14], [5.14, 9.681, 6.611], [4.251, 5.845, 7.053], [10.459, 2.309, 16.534], [4.484, 9.808, 11.901], [8.493, 1.754, 10.67], [0.216, 7.258, 9.698], [0.78, 5.462, 11.526], [7.866, 5.01, 7.341], [4.957, 4.532, 6.415], [5.914, 10.472, 7.813], [8.327, 10.427, 8.905], [1.022, 4.642, 8.304], [4.654, 8.32, 7.351], [4.86, 2.524, 10.76], [6.289, 9.058, 9.967], [7.579, 8.41, 7.642], [7.849, 2.363, 8.081], [8.473, 2.268, 12.193], [9.134, 9.117, 5.569], [7.981, 1.69, 16.321], [1.551, 3.405, 7.392], [6.956, 4.051, 9.757], [1.189, 8.236, 8.794], [7.126, 9.525, 12.359], [10.102, 5.913, 10.41], [5.617, 7.461, 11.859], [7.139, 3.821, 8.161], [3.231, 6.35, 11.38], [9.204, 5.132, 5.198], [2.254, 5.148, 10.963], [6.347, 9.361, 5.536], [3.873, 10.435, 5.938], [2.253, 4.902, 9.354], [5.824, 9.036, 11.52], [7.524, 7.031, 5.455], [5.368, 4.937, 11.566], [10.441, 1.436, 8.995], [2.306, 0.413, 6.08], [2.364, 1.533, 10.237], [7.704, 5.474, 5.793], [7.001, 9.549, 8.636], [0.225, 5.644, 5.586], [2.143, 3.384, 5.85], [7.676, 8.526, 6.016], [5.615, 3.677, 7.632], [6.231, 4.824, 5.386], [2.024, 1.841, 5.347], [4.928, 6.586, 9.441], [9.746, 3.115, 12.605], [0.423, 7.21, 5.13], [0.58, 5.734, 7.18], [1.295, 9.807, 5.414], [1.266, 4.502, 5.021], [0.193, 8.676, 5.855], [4.831, 6.356, 11.047], [6.082, 3.603, 11.038], [8.799, 1.44, 9.12], [8.837, 5.939, 11.353], [7.282, 10.374, 13.711], [3.331, 1.803, 12.871], [3.337, 2.288, 11.31], [9.185, 6.938, 22.144], [7.479, 3.086, 20.12], [7.436, 9.691, 23.918], [5.688, 8.402, 23.538], [2.217, 5.631, 18.384], [2.19, 4.419, 21.954], [4.036, 8.167, 20.072], [3.939, 2.009, 23.976], [7.391, 8.373, 20.242], [8.483, 3.447, 17.928], [5.771, 5.726, 18.423], [9.192, 3.16, 23.542], [0.437, 0.575, 22.444], [5.693, 4.41, 21.957], [0.441, 2.009, 23.971], [7.262, 0.385, 20.242], [2.409, 8.225, 18.195], [7.424, 5.626, 20.342], [9.186, 8.403, 23.536], [9.182, 9.582, 19.79], [3.933, 9.693, 23.912], [7.437, 7.251, 23.964], [5.408, 2.829, 18.551], [3.986, 0.262, 20.291], [3.939, 5.246, 20.226], [9.047, 5.839, 18.39], [7.437, 5.82, 22.438], [7.361, 1.738, 18.566], [0.236, 3.138, 19.524], [2.425, 0.277, 18.134], [5.651, 9.557, 19.824], [5.801, 0.376, 18.018], [2.3, 9.485, 19.866], [3.934, 7.253, 23.964], [3.937, 4.448, 23.91], [1.995, 4.284, 19.797], [0.654, 1.457, 18.4], [0.433, 9.694, 23.908], [3.936, 5.822, 22.438], [7.43, 7.046, 18.775], [5.804, 8.24, 18.097], [7.441, 2.006, 23.979], [3.938, 0.575, 22.45], [0.439, 4.449, 23.905], [3.95, 6.764, 18.575], [5.691, 9.661, 21.959], [2.188, 6.941, 22.14], [5.692, 3.157, 23.544], [2.19, 1.689, 22.156], [8.859, 8.397, 18.168], [5.687, 6.935, 22.148], [0.68, 0.427, 20.229], [2.185, 9.665, 21.954], [9.19, 4.414, 21.954], [2.19, 3.16, 23.54], [5.69, 1.686, 22.163], [3.998, 1.615, 17.651], [9.174, 0.828, 18.707], [9.188, 1.689, 22.158], [7.439, 0.572, 22.451], [0.39, 5.549, 20.302], [0.235, 6.952, 13.837], [5.158, 7.95, 14.726], [2.186, 8.405, 23.533], [2.553, 2.693, 18.653], [5.818, 4.312, 19.85], [0.436, 5.824, 22.432], [7.442, 4.447, 23.912], [9.181, 9.664, 21.958], [9.124, 4.352, 19.757], [2.029, 9.406, 16.499], [0.438, 7.253, 23.96], [0.379, 7.006, 18.368], [3.903, 10.118, 16.13], [3.703, 2.451, 15.924], [8.022, 9.62, 14.961], [1.341, 6.672, 14.809], [4.441, 5.483, 14.352], [3.695, 10.373, 13.808], [8.926, 4.164, 15.27], [0.297, 10.166, 17.118], [1.488, 10.173, 14.708], [2.758, 7.379, 14.386], [9.854, 0.39, 15.333], [3.936, 6.685, 16.495], [0.427, 8.469, 19.948], [3.214, 3.665, 14.298], [1.052, 7.393, 16.143], [1.608, 5.159, 14.867], [7.048, 3.1, 12.254], [5.847, 0.296, 14.322], [4.196, 6.821, 15.011], [6.042, 9.503, 16.224], [9.525, 5.094, 13.311]]}, "structure_after_r2SCAN": {"cell_angstrom": [10.5, 10.5, 29.0], "elements": "O O Si O Si O O O O O Si Si O O O O O O O Si O O Si O O O O O Si O O O O Si O Si O Si O O Si O O O Si O O O Si O Si Si Si Si Si O O O O O O O O O Si Si Si Si O Si O Si O O O Hf O O O O O O O Hf Hf O O O O O Hf Hf O O O O O O Hf Hf O O Hf O Hf O O Hf Hf O Hf Hf O O Hf O Hf O O Hf O O O O O O Hf O Hf O O Hf O O O Hf O Hf Hf O O Hf Hf O Tb O O O P O Tb O O O O Tb O O Tb O O O O P Tb Tb", "tags": "1110110010000111110001001100101010111010100110110100000000110000011111112122121211122221112122111121111112211221122212222121222211221112112221121111111111111111111111", "positions_angstrom": [[2.715, 3.831, 11.649], [10.208, 4.652, 9.286], [1.404, 0.713, 9.136], [2.556, 7.418, 8.491], [8.844, 3.187, 16.252], [8.411, 1.14, 13.215], [2.048, 0.667, 7.664], [3.734, 3.728, 5.73], [1.371, 9.645, 9.609], [0.396, 8.59, 7.446], [4.088, 7.032, 8.14], [5.14, 9.681, 6.611], [4.251, 5.845, 7.053], [10.366, 2.469, 16.356], [4.489, 9.799, 11.765], [8.532, 1.849, 10.635], [0.206, 7.258, 9.667], [0.761, 5.501, 11.488], [7.866, 5.01, 7.341], [4.957, 4.532, 6.415], [5.914, 10.472, 7.813], [8.302, 10.441, 8.954], [1.022, 4.642, 8.304], [4.654, 8.32, 7.351], [4.845, 2.554, 10.669], [6.29, 8.972, 9.92], [7.579, 8.41, 7.642], [7.849, 2.363, 8.081], [8.484, 2.394, 12.14], [9.134, 9.117, 5.569], [7.868, 1.843, 16.218], [1.551, 3.405, 7.392], [6.95, 4.097, 9.744], [1.189, 8.236, 8.794], [7.137, 9.571, 12.263], [10.078, 5.922, 10.365], [5.64, 7.45, 11.865], [7.139, 3.821, 8.161], [3.208, 6.399, 11.381], [9.204, 5.132, 5.198], [2.237, 5.201, 10.934], [6.347, 9.361, 5.536], [3.873, 10.435, 5.938], [2.252, 4.94, 9.333], [5.837, 9.017, 11.468], [7.524, 7.031, 5.455], [5.294, 4.927, 11.556], [10.437, 1.416, 8.959], [2.306, 0.413, 6.08], [2.341, 1.558, 10.211], [7.704, 5.474, 5.793], [7.001, 9.549, 8.636], [0.225, 5.644, 5.586], [2.143, 3.384, 5.85], [7.676, 8.526, 6.016], [5.615, 3.677, 7.632], [6.231, 4.824, 5.386], [2.024, 1.841, 5.347], [4.913, 6.581, 9.447], [9.738, 3.254, 12.568], [0.423, 7.21, 5.13], [0.58, 5.734, 7.18], [1.295, 9.807, 5.414], [1.266, 4.502, 5.021], [0.193, 8.676, 5.855], [4.811, 6.373, 11.052], [6.054, 3.628, 10.996], [8.804, 1.452, 9.11], [8.807, 5.982, 11.293], [7.298, 10.472, 13.579], [3.362, 1.873, 12.808], [3.33, 2.332, 11.25], [9.142, 7.16, 21.961], [7.438, 3.32, 19.967], [7.393, 9.913, 23.734], [5.645, 8.624, 23.355], [2.185, 5.842, 18.186], [2.147, 4.64, 21.771], [3.987, 8.386, 19.923], [3.896, 2.23, 23.793], [7.349, 8.578, 20.065], [8.433, 3.644, 17.77], [5.722, 5.932, 18.233], [9.149, 3.381, 23.359], [0.394, 0.796, 22.26], [5.65, 4.632, 21.774], [0.398, 2.23, 23.788], [7.226, 0.597, 20.084], [2.374, 8.438, 18.051], [7.377, 5.856, 20.155], [9.143, 8.625, 23.353], [9.122, 9.793, 19.603], [3.89, 9.914, 23.729], [7.394, 7.472, 23.781], [5.368, 3.041, 18.41], [3.942, 0.495, 20.106], [3.894, 5.48, 20.047], [8.982, 6.056, 18.188], [7.394, 6.041, 22.255], [7.31, 1.951, 18.437], [0.193, 3.379, 19.318], [2.382, 0.5, 17.976], [5.6, 9.764, 19.665], [5.758, 0.586, 17.908], [2.25, 9.709, 19.701], [3.892, 7.474, 23.781], [3.894, 4.669, 23.726], [1.951, 4.516, 19.612], [0.608, 1.676, 18.244], [0.39, 9.915, 23.725], [3.893, 6.043, 22.255], [7.373, 7.26, 18.588], [5.72, 8.446, 17.949], [7.398, 2.228, 23.796], [3.895, 0.796, 22.267], [0.396, 4.671, 23.722], [3.913, 6.988, 18.415], [5.648, 9.883, 21.776], [2.145, 7.162, 21.957], [5.649, 3.378, 23.361], [2.147, 1.91, 21.972], [8.762, 8.646, 17.963], [5.644, 7.156, 21.964], [0.642, 0.657, 20.056], [2.142, 9.886, 21.771], [9.147, 4.635, 21.771], [2.147, 3.382, 23.357], [5.648, 1.907, 21.979], [3.963, 1.825, 17.53], [9.135, 1.049, 18.558], [9.145, 1.911, 21.975], [7.396, 0.793, 22.268], [0.344, 5.785, 20.104], [0.24, 7.237, 13.629], [5.132, 8.224, 14.579], [2.143, 8.626, 23.35], [2.511, 2.902, 18.517], [5.775, 4.536, 19.675], [0.394, 6.045, 22.249], [7.399, 4.669, 23.729], [9.138, 9.886, 21.774], [9.078, 4.578, 19.567], [2.038, 9.623, 16.375], [0.395, 7.475, 23.777], [0.33, 7.226, 18.171], [3.91, 10.354, 16.019], [3.676, 2.711, 15.832], [8.031, 9.739, 14.841], [1.344, 6.929, 14.588], [4.472, 5.725, 14.234], [3.706, 10.397, 13.674], [8.793, 4.313, 15.129], [0.279, 10.333, 16.99], [1.487, 10.343, 14.577], [2.771, 7.619, 14.175], [9.876, 0.535, 15.164], [3.879, 6.971, 16.325], [0.368, 8.7, 19.754], [3.248, 3.865, 14.151], [1.078, 7.602, 15.948], [1.586, 5.404, 14.605], [7.017, 3.132, 12.206], [5.865, 0.44, 14.148], [4.189, 7.073, 14.852], [6.087, 9.762, 16.125], [9.544, 5.267, 13.272]]}, "notes_on_the_results": {"known_limit": "Where our DFT code holds a lanthanide's 4f shell in the core, it uses pslibrary's PAW files with an added f projector. That projector was set by agreement with VASP, so a repeat in VASP isn't wholly independent. "}, "run_times": ["melt and quench of 2 cells with the learned potential PET-MAD, 64 runs (166 atoms): 2,420 to 5,360 s each on 4 vCPUs (AMD EPYC, Intel Xeon).", "r²SCAN relaxation in our DFT code, 128 runs (166 atoms): 146 to 1,028 s each on 16 vCPUs (AMD EPYC, Intel Xeon).", "HSE06 single point in our DFT code, 4 runs (166 atoms): 544 to 955 s each on 16 vCPUs (AMD EPYC, Intel Xeon)."]}